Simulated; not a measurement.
{"formula": "Tb(HSeO3)(SeO3)·2H2O", "space_group": "P2_12_12_1", "property": "effective masses", "method": {"name": "r²SCAN+rVV10 without spin–orbit coupling or phonons, as the bare bands' conductivity masses, averaged over each edge's carriers at 300 K", "program": "Our DFT code and BoltzTraP2 26.3.1"}, "notes": ["The layers lie in the ab plane.", "A carrier's mass is the harmonic mean over directions.", "The distance to the next band is the least at one k-point, among the states within 0.1 eV of the edge.", "Real 4f levels, which are left out, can lie within the gap, and then take the place of a band edge.", "Coordinates of k are in the reciprocal axes of the conventional cell.", "The remaining notes are on the crystal's structure and ground state.", "Tb is calculated as trivalent, with its 4f electrons held in the core, so their moment and levels are left out. Its PAW file is pslibrary's, regenerated with an added f projector that was set by agreement with VASP.", "Tb's filled 4f level can really lie above the anions' bands, and narrow the gap greatly.", "The gap in r²SCAN+rVV10 is usually too narrow, unless a real 4f level lies inside it."], "caution": "Some of these results are doubtful; see the notes after them.", "values": {"electron_mass_mₑ": 5.6, "electron_masses_by_direction_mₑ": {"along b": 4.8, "along a": 5.9, "along c": 6.4}, "electron_mass_within_layers_mₑ": 5.3, "electron_density_of_states_mass_mₑ": 7.5, "effective_density_of_conduction_states_at_300_K_per_cm3": 5.2e+20, "conduction_bottom_at": "near k = (0, 0.42, 0)", "distance_to_the_next_conduction_band_eV": 0.0, "hole_mass_mₑ": 6.5, "hole_masses_by_direction_mₑ": {"along b": 3.3, "along a": 7.1, "along c": 49}, "hole_mass_within_layers_mₑ": 4.5, "hole_density_of_states_mass_mₑ": 7.3, "effective_density_of_valence_states_at_300_K_per_cm3": 4.9e+20, "valence_top_at": "zone-boundary point k = (0, 0, 0.5)", "distance_to_the_next_valence_band_eV": 0.0}, "structure": {"cell": {"a": 6.574, "b": 6.891, "c": 15.917}, "sites": [["Tb", "4a", 0.1234, 0.1175, 0.2839], ["H", "4a", 0.0237, 0.4265, 0.4022], ["H", "4a", -0.1897, 0.6686, 0.549], ["H", "4a", 0.046, 0.2524, 0.604], ["H", "4a", 0.1042, 0.2585, 0.4633], ["H", "4a", 0.1806, 0.0754, 0.5835], ["Se", "4a", 0.1303, 0.3238, 0.0754], ["Se", "4a", 0.153, 0.3778, 0.7731], ["O", "4a", 0.0315, 0.8885, 0.8006], ["O", "4a", 0.1039, 0.9067, 0.4011], ["O", "4a", 0.0617, 0.2083, 0.9804], ["O", "4a", 0.1076, 0.3098, 0.4049], ["O", "4a", 0.0858, 0.1666, 0.5582], ["O", "4a", 0.1462, 0.1206, 0.1358], ["O", "4a", 0.1922, 0.7989, 0.2339], ["O", "4a", 0.187, 0.4397, 0.2408]], "relaxed_in": "r²SCAN+rVV10", "starting_structure": "a calculated one from the Materials Project"}, "ground_state": {"method": "r²SCAN+rVV10", "program": "our DFT code", "energy_above_hull_meV_per_atom": 0, "magnetic_order_without_4f_moments": "none"}, "notes_on_the_results": {"notes": ["Two bands meet at the valence top, to within 5 meV."], "on_the_method": {"known_error": "We have no test on bands as narrow as its electrons' and holes', whose masses depend strongly on the functional, and whose real carriers often hop as small polarons."}}, "run_times": {"this_property": ["Our DFT code, r²SCAN+rVV10 single point with band energies, 7 runs (64 atoms, 18 k-points): from 16 s (bands at 1 k-point) to 4.9 min (bands at 320 k-points) on 16 vCPUs (AMD EPYC), summing to 15 min.", "BoltzTraP2, band interpolation and Boltzmann transport (64 atoms, 16 bands, 280 irreducible k-points): 9 s on 4 vCPUs (AMD EPYC).", "Together these used 4.0 vCPU-hours."]}}